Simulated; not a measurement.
{"series": "Ions by the loss of OEt from SiMe(OEt)ₙ, in the gas", "what_changes": "the number of OEt ligands, n", "about": "These values are gathered from the members' own records, and the series may have further members that aren't given here. A pair of members is compared in the methods that have both. The methods disagree on it if two put it in opposite orders, each by more than any stated margin, and it's otherwise too close to tell if one is within that margin. Signs are counted likewise. A percentage is null where the mean size is within the margin. Agreement between methods doesn't show that they're right.", "quantities": [{"quantity": "the threshold at 0 K of dissociative attachment, with the electron on what is lost, in eV", "methods_and_checks": ["A threshold is the least energy that an electron has to bring for the parts at rest, with no barrier or resonance calculated, and a negative one means that the step gives out energy. Single points in PySCF, in a triple-zeta basis with diffuse functions (quadruple zeta for CCSD(T)), on ωB97X-D3(BJ) structures, with a shared spin–orbit shift and, unless the value is vertical, zero-point energy. A member may never have been made. Each ion has the lowest form that any start reached. Other isomers weren't searched for, and may lie lower. Thresholds of attachment aren't checked against measurements."], "members": [{"member": "e⁻ + SiMe(OEt) → SiMe + OEt⁻", "ωB97M-V": 3.17, "PBE0-D3(BJ)": 2.99, "r²SCAN-D4": 2.94, "B2GP-PLYP-D3(BJ)": 3.1, "CCSD(T)": 3.1}, {"member": "e⁻ + SiMe(OEt)2 → SiMe(OEt) + OEt⁻", "ωB97M-V": 1.58, "PBE0-D3(BJ)": 1.82, "r²SCAN-D4": 1.88, "B2GP-PLYP-D3(BJ)": 1.77, "CCSD(T)": 1.69}, {"member": "e⁻ + SiMe(OEt)3 → SiMe(OEt)2 + OEt⁻", "ωB97M-V": 3.72, "PBE0-D3(BJ)": 3.45, "r²SCAN-D4": 3.37, "B2GP-PLYP-D3(BJ)": 3.61}], "agreement": {"margin": 0.05, "all methods": {"on_each_member's_sign": {"agree": 3, "disagree": 0}, "on_each_pair's_order": {"agree": 3, "disagree": 0}}, "PBE0-D3(BJ) against ωB97M-V": {"on_each_member's_sign": {"agree": 3, "disagree": 0}, "on_each_pair's_order": {"agree": 3, "disagree": 0}, "mean_difference": -0.07, "mean_absolute_difference_as_percent_of_the_mean_size": 8.1, "mean_absolute_difference_in_changes_between_members_as_percent_of_their_mean_size": 23.8}, "r²SCAN-D4 against ωB97M-V": {"on_each_member's_sign": {"agree": 3, "disagree": 0}, "on_each_pair's_order": {"agree": 3, "disagree": 0}, "mean_difference": -0.0933, "mean_absolute_difference_as_percent_of_the_mean_size": 10.4, "mean_absolute_difference_in_changes_between_members_as_percent_of_their_mean_size": 30.4}, "B2GP-PLYP-D3(BJ) against ωB97M-V": {"on_each_member's_sign": {"agree": 3, "disagree": 0}, "on_each_pair's_order": {"agree": 3, "disagree": 0}, "mean_difference": 0.00333, "mean_absolute_difference_as_percent_of_the_mean_size": 4.4, "mean_absolute_difference_in_changes_between_members_as_percent_of_their_mean_size": 14.0}, "CCSD(T) against ωB97M-V": {"on_each_member's_sign": {"agree": 2, "disagree": 0}, "on_each_pair's_order": {"agree": 1, "disagree": 0}, "mean_difference": 0.02, "mean_absolute_difference_as_percent_of_the_mean_size": 3.8, "mean_absolute_difference_in_changes_between_members_as_percent_of_their_mean_size": 11.3}}}, {"quantity": "the threshold at 0 K of dissociative ionisation, in eV", "methods_and_checks": ["A threshold is the least energy that an electron has to bring for the parts at rest, with no barrier or resonance calculated, and a negative one means that the step gives out energy. Single points in PySCF, in a triple-zeta basis with diffuse functions (quadruple zeta for CCSD(T)), on ωB97X-D3(BJ) structures, with a shared spin–orbit shift and, unless the value is vertical, zero-point energy. A member may never have been made. Each ion has the lowest form that any start reached. Other isomers weren't searched for, and may lie lower. The check that follows covers only the members that are marked as within it. On 16 measured thresholds of dissociative ionisation (of halomethanes, three hydrides and three carbonyls), ωB97M-V is off by a mean of 0.25 eV (2.1%), which passes the limit of 3% that was set beforehand, as do its trends."], "members": [{"member": "e⁻ + SiMe(OEt) → SiMe⁺ + OEt + 2 e⁻", "note": "OEt keeps 1 imaginary mode, of up to 64i cm⁻¹, which pushing the atoms that way didn't remove.", "ωB97M-V": 11.5, "PBE0-D3(BJ)": 11.55, "r²SCAN-D4": 11.61, "B2GP-PLYP-D3(BJ)": 11.65, "CCSD(T)": 11.77}, {"member": "e⁻ + SiMe(OEt)2 → SiMe(OEt)⁺ + OEt + 2 e⁻", "note": "OEt keeps 1 imaginary mode, of up to 64i cm⁻¹, which pushing the atoms that way didn't remove.", "ωB97M-V": 10.95, "PBE0-D3(BJ)": 10.93, "r²SCAN-D4": 10.92, "B2GP-PLYP-D3(BJ)": 11.08, "CCSD(T)": 11.24}, {"member": "e⁻ + SiMe(OEt)3 → SiMe(OEt)2⁺ + OEt + 2 e⁻", "note": "OEt keeps 1 imaginary mode, of up to 64i cm⁻¹, which pushing the atoms that way didn't remove.", "ωB97M-V": 10.88, "PBE0-D3(BJ)": 10.72, "r²SCAN-D4": 10.73, "B2GP-PLYP-D3(BJ)": 10.9}], "agreement": {"margin": 0.05, "all methods": {"on_each_member's_sign": {"agree": 3, "disagree": 0}, "on_each_pair's_order": {"agree": 3, "disagree": 0}}, "PBE0-D3(BJ) against ωB97M-V": {"on_each_member's_sign": {"agree": 3, "disagree": 0}, "on_each_pair's_order": {"agree": 3, "disagree": 0}, "mean_difference": -0.0433, "mean_absolute_difference_as_percent_of_the_mean_size": 0.7, "mean_absolute_difference_in_changes_between_members_as_percent_of_their_mean_size": 33.9}, "r²SCAN-D4 against ωB97M-V": {"on_each_member's_sign": {"agree": 3, "disagree": 0}, "on_each_pair's_order": {"agree": 3, "disagree": 0}, "mean_difference": -0.0233, "mean_absolute_difference_as_percent_of_the_mean_size": 0.9, "mean_absolute_difference_in_changes_between_members_as_percent_of_their_mean_size": 41.9}, "B2GP-PLYP-D3(BJ) against ωB97M-V": {"on_each_member's_sign": {"agree": 3, "disagree": 0}, "on_each_pair's_order": {"agree": 3, "disagree": 0}, "mean_difference": 0.1, "mean_absolute_difference_as_percent_of_the_mean_size": 0.9, "mean_absolute_difference_in_changes_between_members_as_percent_of_their_mean_size": 21.0}, "CCSD(T) against ωB97M-V": {"on_each_member's_sign": {"agree": 2, "disagree": 0}, "on_each_pair's_order": {"agree": 1, "disagree": 0}, "mean_difference": 0.28, "mean_absolute_difference_as_percent_of_the_mean_size": 2.5, "mean_absolute_difference_in_changes_between_members_as_percent_of_their_mean_size": 3.6}}}, {"quantity": "the threshold at 0 K of dissociative attachment, with the electron on what remains, in eV", "methods_and_checks": ["A threshold is the least energy that an electron has to bring for the parts at rest, with no barrier or resonance calculated, and a negative one means that the step gives out energy. Single points in PySCF, in a triple-zeta basis with diffuse functions (quadruple zeta for CCSD(T)), on ωB97X-D3(BJ) structures, with a shared spin–orbit shift and, unless the value is vertical, zero-point energy. A member may never have been made. Each ion has the lowest form that any start reached. Other isomers weren't searched for, and may lie lower. Thresholds of attachment aren't checked against measurements."], "members": [{"member": "e⁻ + SiMe(OEt) → SiMe⁻ + OEt", "note": "OEt keeps 1 imaginary mode, of up to 64i cm⁻¹, which pushing the atoms that way didn't remove.", "ωB97M-V": 4.01, "PBE0-D3(BJ)": 3.55, "r²SCAN-D4": 3.44, "B2GP-PLYP-D3(BJ)": 3.95, "CCSD(T)": 3.92}, {"member": "e⁻ + SiMe(OEt)2 → SiMe(OEt)⁻ + OEt", "note": "OEt keeps 1 imaginary mode, of up to 64i cm⁻¹, which pushing the atoms that way didn't remove.", "ωB97M-V": 3.13, "PBE0-D3(BJ)": 3.06, "r²SCAN-D4": 3.08, "B2GP-PLYP-D3(BJ)": 3.33, "CCSD(T)": 3.26}, {"member": "e⁻ + SiMe(OEt)3 → SiMe(OEt)2⁻ + OEt", "note": "OEt keeps 1 imaginary mode, of up to 64i cm⁻¹, which pushing the atoms that way didn't remove.", "ωB97M-V": 3.99, "PBE0-D3(BJ)": 3.88, "r²SCAN-D4": 3.89, "B2GP-PLYP-D3(BJ)": 4.16}], "agreement": {"margin": 0.05, "all methods": {"on_each_member's_sign": {"agree": 3, "disagree": 0}, "on_each_pair's_order": {"agree": 2, "disagree": 0, "too_close_to_tell": 1}}, "PBE0-D3(BJ) against ωB97M-V": {"on_each_member's_sign": {"agree": 3, "disagree": 0}, "on_each_pair's_order": {"agree": 2, "disagree": 0, "too_close_to_tell": 1}, "mean_difference": -0.213, "mean_absolute_difference_as_percent_of_the_mean_size": 5.8, "mean_absolute_difference_in_changes_between_members_as_percent_of_their_mean_size": 44.3}, "r²SCAN-D4 against ωB97M-V": {"on_each_member's_sign": {"agree": 3, "disagree": 0}, "on_each_pair's_order": {"agree": 2, "disagree": 0, "too_close_to_tell": 1}, "mean_difference": -0.24, "mean_absolute_difference_as_percent_of_the_mean_size": 6.5, "mean_absolute_difference_in_changes_between_members_as_percent_of_their_mean_size": 59.1}, "B2GP-PLYP-D3(BJ) against ωB97M-V": {"on_each_member's_sign": {"agree": 3, "disagree": 0}, "on_each_pair's_order": {"agree": 2, "disagree": 0, "too_close_to_tell": 1}, "mean_difference": 0.103, "mean_absolute_difference_as_percent_of_the_mean_size": 3.9, "mean_absolute_difference_in_changes_between_members_as_percent_of_their_mean_size": 29.5}, "CCSD(T) against ωB97M-V": {"on_each_member's_sign": {"agree": 2, "disagree": 0}, "on_each_pair's_order": {"agree": 1, "disagree": 0}, "mean_difference": 0.02, "mean_absolute_difference_as_percent_of_the_mean_size": 3.1, "mean_absolute_difference_in_changes_between_members_as_percent_of_their_mean_size": 25.0}}}]}